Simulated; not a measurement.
{"formula": "Ca3SnO", "space_group": "Pm-3m", "property": "surface energy and band edges", "of": {"face": "(1 1 0)", "termination": "half a plane of Ca, with CaSnO at 1.70 Å beneath it as cut"}, "method": {"name": "r²SCAN on a slab, with HSE06 for the band edges that are marked so", "program": "dft", "known_error": "In our tests on ten faces, ionisation energies were on average 0.4 eV off in HSE06 and 0.8 in r²SCAN, and up to 1.1 and 1.7 too low (MgO), and seven faces' affinities 0.3 and 0.4 eV off on average, and up to 0.9 and 1.2; the surface energy is untested."}, "notes": ["The cut leaves half of one plane on each side, and a face that ends in a whole plane can have very different values.", "The cut breaks 18.3 Ca–Sn (3.41 Å) and 6.1 Ca–O (2.41 Å) bonds per nm², for the two new faces together.", "The slab is bare and stoichiometric. A learned potential (PET-OMat) chose its cut and starting positions, from which r²SCAN relaxed it, with its middle held. A reconstruction may have been missed.", "The remaining notes are on the crystal's structure and ground state.", "With spin–orbit coupling a gap in r²SCAN is usually too narrow, so it needn't be nearer the real one than the gap without."], "caution": "Some of these results are doubtful; see the notes after them.", "values": {"surface_energy_J_per_m2": 0.94, "ionisation_energy_eV": 1.75, "electron_affinity_eV": 1.61, "ionisation_energy_hse06_eV": 1.83, "electron_affinity_hse06_eV": 1.46, "gap_at_face_eV": 0.14, "tensile_surface_stress_averaged_over_directions_N_per_m": 0.2, "outer_atoms_move_out_from_slab_middle_A": {"Ca": -0.38}}, "structure": {"cell": {"a": 4.817}, "sites": [["Ca", "3c", 0, 0.5, 0.5], ["Sn", "1a", 0, 0, 0], ["O", "1b", 0.5, 0.5, 0.5]], "relaxed_in": "r²SCAN", "starting_structure": "a measured one from the Crystallography Open Database", "slab": {"atoms": 35, "thickness_A": 23.8, "surface_cell": {"a": 4.82, "b": 6.81, "gamma": 90.0}}}, "ground_state": {"method": "r²SCAN", "program": "dft", "energy_above_hull_meV_per_atom": 0, "magnetic_order": "none"}, "notes_on_the_results": {"notes": ["The ionisation energy lies outside the usual range, so it may be wrong.", "The values leave out spin–orbit coupling, which takes the crystal's gap from 0.14 to 0.00 eV, and can move both band edges. If it inverts the bands, the real face may have states that cross the gap.", "The remaining notes are on the crystal's structure and ground state.", "In r²SCAN, a gap as narrow as this crystal's is often half the real one, or less."]}, "run_times": {"this_property": ["The learned potential PET-OMat, first guess at the structure, which DFT may not use (5 atoms): 10 s on 4 vCPUs (Intel Xeon).", "The learned potential PET-OMat, screening and relaxations of candidate slabs, 3 runs (at most 128 atoms): from 30 s (1 face) to 64 s (7 faces) on 16 vCPUs (Intel Xeon), summing to 2.1 min.", "r²SCAN single point, 10 runs: from 3 s (5 atoms, 252 k-points) to 77 s (30 atoms, 15 k-points, cell with vacuum) on 4 vCPUs (AMD EPYC), summing to 5.6 min.", "r²SCAN single point, 13 runs: from 16 s (10 atoms, 1,008 k-points) to 95 min (90 atoms, 36 k-points, cell with vacuum) on 16 vCPUs, summing to 2.0 h.", "r²SCAN relaxation in a fixed cell, 11 runs (cell with vacuum): from 2.2 min (25 atoms, 20 k-points, 6 steps) to 55 min (90 atoms, 16 k-points, 5 steps) on 16 vCPUs, summing to 2.3 h.", "HSE06 single point, 4 runs: from 9 s (5 atoms, 128 k-points) to 15 min (30 atoms, 15 k-points, cell with vacuum) on 16 vCPUs (AMD EPYC), summing to 37 min.", "HSE06 single point (60 atoms, 6 k-points, cell with vacuum): 47 min on 32 vCPUs (Intel Xeon).", "HSE06 single point with band energies, 4 runs (5 atoms, 128 k-points, bands at 2 k-points): 17 to 20 s each on 16 vCPUs (AMD EPYC), summing to 74 s.", "r²SCAN single point with band energies, 2 runs (5 atoms, bands at 1 k-point): 2 s (128 k-points) and 2 s (256 k-points) on 4 vCPUs (AMD EPYC).", "r²SCAN single point with band energies, 2 runs (cell with vacuum): 79 s (35 atoms, 30 k-points, bands at 22 k-points) and 1.9 h (90 atoms, 36 k-points, bands at 12 k-points) on 16 vCPUs (AMD EPYC).", "Together these used 136 vCPU-hours.", "These runs were for 5 cuts of its faces together."]}}